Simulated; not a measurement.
{"formula": "Rb2ZrIBr5", "space_group": "I4mm", "property": "electric field gradients and quadrupole couplings", "method": {"name": "r²SCAN+rVV10", "program": "dft", "known_error": "In our tests on 74 crystals, 83 quadrupole couplings of various elements lay typically 10% from the measured ones, and within 25% four times in five, though small ones can be far off."}, "notes": ["The gradients are for atoms at rest. Vzz is the tensor's principal value of largest size. A coupling is the size of eQVzz/h, for the isotope's tabulated quadrupole moment Q (Stone, IAEA, INDC(NDS)-0833, 2021). A site's number counts its element's sites in the structure's order.", "Spin–orbit coupling is left out, which can move the gradients at and beside I. In our tests it moved some heavy elements' by next to nothing, and Bi's in Bi₂Se₃ by over half.", "The remaining notes are on the crystal's structure and ground state.", "The gap of a halide in r²SCAN+rVV10 is typically 25 to 35% too narrow, by our tests.", "With spin–orbit coupling a gap in r²SCAN+rVV10 is usually too narrow, so it needn't be nearer the real one than the gap without."], "structure": {"cell": {"a": 7.556, "c": 10.971}, "sites": [["Rb", "4b", 0, 0.5, 0], ["Zr", "2a", 0, 0, 0.247], ["I", "2a", 0, 0, 0.5095], ["Br", "2a", 0, 0, 0.0074], ["Br", "8c", 0.2452, 0.2452, 0.2531]], "relaxed_in": "r²SCAN+rVV10", "starting_structure": "a calculated one from the Alexandria database"}, "values": {"sites": {"Rb": {"Vzz_1e21_V_per_m2": -0.97, "asymmetry": 0.06, "isotope": "87Rb", "quadrupole_coupling_size_MHz": 3.12, "highest_NQR_line_MHz": 1.56}, "Zr": {"Vzz_1e21_V_per_m2": 2.5, "asymmetry": 0.0, "isotope": "91Zr", "quadrupole_coupling_size_MHz": 10.6, "highest_NQR_line_MHz": 3.19}, "I": {"Vzz_1e21_V_per_m2": 18.8, "asymmetry": 0.0, "isotope": "127I", "quadrupole_coupling_size_MHz": 312, "highest_NQR_line_MHz": 93.6}, "Br1": {"Vzz_1e21_V_per_m2": 10.2, "asymmetry": 0.0, "Vzz_axis": "along c (towards a neighbouring Zr)", "isotope": "79Br", "quadrupole_coupling_size_MHz": 76.4, "highest_NQR_line_MHz": 38.2}, "Br2": {"Vzz_1e21_V_per_m2": 10.2, "asymmetry": 0.12, "Vzz_axis": "at right angles to c (towards a neighbouring Zr)", "isotope": "79Br", "quadrupole_coupling_size_MHz": 76.0, "highest_NQR_line_MHz": 38.1}}}, "ground_state": {"method": "r²SCAN+rVV10", "program": "dft", "energy_above_hull_meV_per_atom": 8, "magnetic_order": "none"}, "notes_on_the_results": {"notes": ["By Löwdin's projections, Br1's p orbital along the axis of Vzz holds 1.73 electrons, and the two across it 1.87 each on average; Br2's p orbital along the axis of Vzz holds 1.73 electrons, and the two across it 1.87 each on average. These counts move charge from anions to cations, so they compare only between sites with like neighbours, and to about 0.03 electron. In our tests an imbalance of under 0.2 electron followed the gradient poorly."]}, "run_times": {"this_property": ["r²SCAN+rVV10 single point with electric field gradients (9 atoms, 5×5×5 k-mesh): 12 s on 4 vCPUs (AMD EPYC).", "r²SCAN+rVV10 single point (9 atoms, 5×5×5 k-mesh): 22 s on 4 vCPUs (AMD EPYC).", "Together these used 2.3 vCPU-minutes."]}}